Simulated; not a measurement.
{"formula": "RaSeF6", "space_group": "R-3m", "property": "relaxed structure and formation energy", "method": {"name": "r²SCAN", "program": "dft", "known_error": "On oxides and halides in our tests, it missed measured formation enthalpies by 0.07 eV per atom and volumes by 1% on average."}, "notes": ["A learned potential took the relaxation's first steps, and DFT finished it. No distortion of lower symmetry was looked for, except any that an order of spins or orbitals brings, so the crystal may be unstable against one.", "The values with spin–orbit coupling rest on a further run, with no atom moved. All the others leave it out.", "The hull is built from a list of measured and predicted phases of these elements, in the same method. Most of those were relaxed by a learned potential and then loosely by DFT, which in a few left the potential's cell as it was.", "The formation energy is relative to bcc Ra, trigonal Se and F₂ molecules.", "Our list of phases has no other structure of this formula, so none was compared.", "Nearly all the compounds of Ra from which the hull is built are copies of like elements' compounds, so a missing competing phase is likelier than usual.", "Radium has no stable isotope, so this crystal is radioactive.", "The gap of a halide in r²SCAN is typically 25 to 35% too narrow, by our tests.", "With spin–orbit coupling a gap in r²SCAN is usually too narrow, so it needn't be nearer the real one than the gap without."], "structure": {"cell": {"a": 7.639, "c": 7.461}, "sites": [["Ra", "3a", 0, 0, 0], ["Se", "3b", 0, 0, 0.5], ["F", "18h", 0.1162, 0.8838, 0.6597]], "relaxed_in": "r²SCAN", "before_relaxation": {"source": "a guess, made by putting other elements into another crystal's structure, with its cell estimated from like compounds, by learned potentials and a fit to DFT's volumes", "space_group": "R-3m", "cell": {"a": 7.615, "c": 7.454}, "sites": [["Ra", "3a", 0, 0, 0], ["Se", "3b", 0, 0, 0.5], ["F", "18h", 0.1174, 0.8826, 0.6637]]}}, "values": {"formation_energy_eV_per_atom": -2.655, "energy_above_hull_meV_per_atom": 31, "cohesive_energy_eV_per_atom": 3.81, "band_gap_eV": 4.61, "gap_is_direct": false, "least_direct_gap_eV": 4.64, "density_g_per_cm3": 5.54, "volume_Å3_per_atom": 15.71, "magnetic_order": "none", "formation_energy_with_spin_orbit_eV_per_atom": -2.651, "band_gap_with_spin_orbit_eV": 4.5, "least_direct_gap_with_spin_orbit_eV": 4.53, "dimensions_of_bonding": 3, "is_polar": false, "nearest_neighbours_Å": {"Se–F": 1.94, "Ra–F": 2.87}, "neighbours": {"Ra": "12 F (6 at 2.87 and 6 at 2.97 Å)", "Se": "6 F at 1.94 Å [SeF₆ octahedron, angles 86 to 94°]", "F": "1 Se at 1.94 Å and 2 Ra at 2.87 and 2.97 Å"}, "lowest_mixture_of_other_formulas": [{"formula": "RaSe2F10", "space_group": "C2/c", "share_of_atoms": 0.812, "formation_energy_eV_per_atom": -2.366, "structure_is_by_analogy": true}, {"formula": "RaF2", "space_group": "Fm-3m", "share_of_atoms": 0.188, "formation_energy_eV_per_atom": -4.072}], "energy_above_that_mixture_meV_per_atom": 31}, "notes_on_the_results": {"notes": ["Through its 12 F, Ra shares faces with 2 Se, edges with 6 Ra, and corners with 6 Se. Through its 6 F, Se shares faces with 2 Ra, and corners with 6 Ra.", "The relaxed crystal is itself among the listed phases, one built by analogy with a form of BaSeF₆.", "No moments survive from a start with parallel spins.", "The band gap is indirect, from a point near k = (0.04, 0, 0.79) to the zone-boundary point k = (0.5, 0, 0.5). The least direct gap lies at the zone-boundary point k = (0.5, 0, 0.5). Here k is in the reciprocal axes of the conventional cell."]}, "run_times": {"relaxation_and_ground_state": ["The learned potential PET-MAD, first guess at the structure, which DFT may not use (8 atoms): 10 s on 4 vCPUs (Intel Xeon).", "r²SCAN single point, 3 runs (8 atoms): from 7 s (54 k-points) to 20 s (108 k-points, spin-polarised) on 4 vCPUs (Intel Xeon), summing to 37 s.", "r²SCAN relaxation (8 atoms, 108 k-points, 6 steps): 29 s on 4 vCPUs (Intel Xeon).", "r²SCAN single point with band energies, 2 runs (8 atoms, 108 k-points): 12 s (bands at 13 k-points) and 16 s (bands at 67 k-points) on 4 vCPUs (Intel Xeon).", "r²SCAN+SOC single point with band energies (8 atoms, 54 k-points, bands at 9 k-points): 43 s on 4 vCPUs (Intel Xeon).", "r²SCAN+SOC single point with band energies (8 atoms, 54 k-points, with a search for the band edges over many further k-points): 27 s on 16 vCPUs (AMD EPYC).", "Together these used 17 vCPU-minutes."]}}